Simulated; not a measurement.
{"formula": "Cu3AsSe4", "space_group": "I-42m", "property": "lattice thermal conductivity", "of": {"temperature_K": 300}, "method": {"name": "the phonons' Boltzmann equation with three-phonon, four-phonon and isotope scattering but none by electrons, and wave-like tunnelling between branches, on forces from r²SCAN", "program": "The DFT code, phono3py 4.13 and FourPhonon 1.3, with our own scripts for the force constants", "known_error": "In our test on six metals, against the lattice's part in published calculations that have the electrons' scattering, three came within 15% and three were about 2 to 4 times too high, and four carbides and nitrides that we checked for their high values were 4 to 9 times too high."}, "notes": ["The crystal is taken as perfectly ordered, and any mixing of its elements on one kind of site, as in a solid solution, would usually lower the conductivity, and greatly if their masses differ widely.", "The conductivity is a mean over directions, for the perfect lattice as it is at 0 K, whether or not that survives to this temperature.", "The force constants were fitted to the forces in 140 randomly displaced supercells, without the long-range forces of Born charges, which need a gap.", "In r²SCAN the crystal has no gap, or one of under 0.1 eV. Heat that electrons carry, which is most of a good metal's, is left out, and so is their scattering of phonons. In our test, InAs, InSb and black phosphorus, whose calculated gaps are under 0.1 eV, came within 13% of their measured conductivities. Cu, TiC and θ-TaN came within 15% of the lattice's part in published calculations that have that scattering, but W was 4 times as high. Al was about 2 to 3.5 times as high as published even without it. TiN, HfN, TaC and NbC, which were checked for their high values, were 4 to 9 times as high as published lattice parts.", "The strongest bonds set the cubic forces' share, which says little of a loosely held atom.", "The carriers' medians are weighted by the heat that each mode carries, and that of the free path needn't be the product of the other two. These medians follow whichever modes still carry the heat, so more scattering can raise them.", "Branches are counted from the lowest at each wavevector.", "The phonons' mesh has 1,210 wavevectors, and a listed mode's share of the heat is that of all its equivalent wavevectors together. The modes nearest Γ also stand for the longer waves that the mesh misses, so their shares, and those of the lowest frequencies, depend on the mesh.", "Tunnelling between branches is in the conductivity, and is left out of the shares of the heat and of the medians. Tunnelling isn't calculated again for any figure in grains, with one isotope or without four-phonon scattering.", "The grains' walls are taken to scatter every phonon.", "The heat capacity and the diffusivity too are the vibrations' alone.", "The supercells' electrons are smeared by 0.2 eV, which weakens any anomaly that comes from the Fermi surface.", "Wavevectors q are in the reciprocal axes of the conventional cell.", "The remaining notes are on the crystal's structure and ground state.", "r²SCAN puts Cu's and Ag's filled d levels too high, so such a compound's gap is typically 0.6 to 1.1 eV too narrow, and can close."], "caution": "The crystal's structure or ground state is in some doubt; see the notes after the results.", "values": {"conductivity_W_per_m_K": 4.2, "conductivity_by_axis_W_per_m_K": {"a": 4.5, "b": 4.5, "c": 3.6}, "isotopically_pure_conductivity_W_per_m_K": 4.2, "conductivity_in_100_nm_grains_W_per_m_K": 2.4, "lattice_thermal_diffusivity_mm2_per_s": 2.3, "isochoric_heat_capacity_MJ_per_m3_K": 1.85, "heat_carriers": {"median_free_path_nm": 70, "median_speed_km_per_s": 2.2, "median_lifetime_ps": 28, "percent_of_heat_capacity_that_carries_half_the_heat": 0.56}, "frequency_below_which_heat_is_carried_cm-1": {"50%": 35, "90%": 87}, "percent_of_heat_by_frequency_cm-1": {"0 to 20": 17, "20 to 40": 41, "40 to 60": 22, "60 to 80": 8, "80 to 100": 7, "100 to 120": 4, "over 120": 2}, "percent_of_heat_by_branch": {"1": 28, "2": 20, "3": 31, "4": 1, "5": 2, "6": 3, "7 to 24": 15}, "modes_that_carry_the_most_heat": [{"branch": 3, "at": "q = (1/11, 0, 0)", "equivalent_wavevectors": 4, "frequency_cm-1": 22, "speed_km_per_s": 4.0, "lifetime_ps": 170, "percent_of_heat": 9.3}, {"branch": 3, "at": "q = (1/11, 0, 1/5)", "equivalent_wavevectors": 8, "frequency_cm-1": 35, "speed_km_per_s": 4.1, "lifetime_ps": 43, "percent_of_heat": 4.7}, {"branch": 3, "at": "q = (0, 0, 1/5)", "equivalent_wavevectors": 2, "frequency_cm-1": 24, "speed_km_per_s": 3.9, "lifetime_ps": 150, "percent_of_heat": 4.6}, {"branch": 1, "at": "q = (1/11, 0, 1/5)", "equivalent_wavevectors": 8, "frequency_cm-1": 13, "speed_km_per_s": 1.6, "lifetime_ps": 170, "percent_of_heat": 2.9}, {"branch": 3, "at": "q = (1/11, 1/11, 1/5)", "equivalent_wavevectors": 8, "frequency_cm-1": 43, "speed_km_per_s": 4.2, "lifetime_ps": 29, "percent_of_heat": 2.9}, {"branch": 1, "at": "q = (1/11, 0, 0)", "equivalent_wavevectors": 4, "frequency_cm-1": 13, "speed_km_per_s": 2.4, "lifetime_ps": 120, "percent_of_heat": 2.3}, {"branch": 3, "at": "q = (1/11, 1/11, 0)", "equivalent_wavevectors": 4, "frequency_cm-1": 33, "speed_km_per_s": 4.2, "lifetime_ps": 38, "percent_of_heat": 2.0}, {"branch": 2, "at": "q = (1/11, 0, 0)", "equivalent_wavevectors": 4, "frequency_cm-1": 13, "speed_km_per_s": 2.4, "lifetime_ps": 110, "percent_of_heat": 2.0}], "heat_capacity_weighted_anharmonic_linewidth_percent_of_frequency": 3.0, "cubic_forces_at_classical_thermal_displacements_percent_of_harmonic": 25, "four_phonon_percent_of_heat_carrying_phonons_scattering": 14, "tunnelling_percent_of_conductivity": 3}, "measured": ["Measured: thermal conductivity 1.9 W/(m K) (300 K)."], "structure": {"cell": {"a": 5.567, "c": 11.045}, "sites": [["Cu", "2a", 0, 0, 0], ["Cu", "4d", 0, 0.5, 0.25], ["As", "2b", 0, 0, 0.5], ["Se", "8i", 0.2463, 0.2463, 0.1289]], "relaxed_in": "r²SCAN", "starting_structure": "a calculated one from the Materials Project"}, "ground_state": {"method": "r²SCAN", "program": "dft", "energy_above_hull_meV_per_atom": 0, "magnetic_order": "none"}, "notes_on_the_results": {"notes": ["The conductivity would be 17% higher without four-phonon scattering, and 1% lower in the relaxation-time approximation.", "Our own correction for the longest sound waves, which phono3py's mesh samples poorly, gives 15% of the conductivity.", "A separate calculation of its harmonic spectrum, by frozen waves, found no imaginary mode at its own wavevectors.", "The remaining notes are on the crystal's structure and ground state.", "Learned potentials relaxed some other structures of this formula and put them higher, and DFT didn't calculate them, so one may still be lower."]}, "run_times": {"this_property": ["Drawing of randomly displaced supercells: 1 s on 4 vCPUs (AMD EPYC).", "r²SCAN single point, 144 runs: from 21 s (24 atoms, 48 k-points) to 2.4 min (40 atoms, 60 k-points) on 16 vCPUs (AMD EPYC), summing to 2.0 h.", "phono3py and FourPhonon, phonon Boltzmann transport with three-phonon scattering and randomly sampled four-phonon processes, after a fit of force constants to given forces (8 atoms, 1,210 three-phonon q-points): 3.4 min on 16 vCPUs (AMD EPYC).", "Together these used 33 vCPU-hours."]}}